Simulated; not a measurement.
{"formula": "NaYbP2S6", "space_group": "P-1", "property": "surface energy and work function", "of": {"face": "(0 1 0)", "termination": "S, with P at 0.65 Å beneath it as cut"}, "method": {"name": "r²SCAN+rVV10 on a slab", "program": "dft", "known_error": "In our r²SCAN tests on four faces of Fe and Ni, work functions were 0.25 to 1.0 eV too low, and Fe's mean surface energy matched measurement; other magnets' are untested."}, "notes": ["The slab was started in the crystal's magnetic order, and no other was tried at the face.", "Its f electrons can settle in other orbitals than the crystal's, which isn't checked directly. In our tests that moved a metal's surface energy by about 0.1 J/m², and made an oxide's far too high.", "The surface stress is rough: in our test on one face of a metal, it went from 0.8 to 1.9 N/m with the mesh and the thickness.", "The cut breaks 6.3 Na–S (2.83 to 2.84 Å), 3.1 P–S (2.01 Å) and 1.6 P–P (2.24 Å) bonds per nm², for the two new faces together.", "The slab is bare and stoichiometric. A learned potential (PET-OMat) chose its cut and starting positions, from which r²SCAN+rVV10 relaxed it, with its middle held. A reconstruction may have been missed, and no other thickness was tried.", "The values leave out spin–orbit coupling.", "The remaining notes are on the crystal's structure and ground state.", "r²SCAN binds trivalent Yb too weakly, by about 0.6 eV for each Yb atom beyond its usual error, and divalent YbCl₂ by 0.4, in our tests against measurement. It also puts Yb's filled 4f levels too high, which narrows the gap of a compound of divalent Yb or closes it."], "caution": "Some of these results are doubtful; see the notes after them.", "structure": {"cell": {"a": 6.693, "b": 7.261, "c": 9.741, "alpha": 88.62, "beta": 77.33, "gamma": 88.92}, "sites": [["Na", "2i", 0.0148, 0.3806, 0.2903], ["Yb", "2i", 0.4286, 0.1221, 0.7148], ["P", "2i", 0.2887, 0.0694, 0.0671], ["P", "2i", 0.4394, 0.3945, 0.4386], ["S", "2i", 0.1725, 0.0061, 0.2682], ["S", "2i", 0.1343, 0.2459, 0.9705], ["S", "2i", 0.1737, 0.3054, 0.5632], ["S", "2i", 0.3414, 0.8087, 0.5712], ["S", "2i", 0.3814, 0.8397, 0.9413], ["S", "2i", 0.4175, 0.5163, 0.2545]], "relaxed_in": "r²SCAN+rVV10", "starting_structure": "a calculated one from the Materials Project", "slab": {"atoms": 40, "thickness_A": 14.5, "surface_cell": {"a": 6.69, "b": 9.74, "gamma": 102.7}}}, "values": {"surface_energy_J_per_m2": null, "work_function_eV": 4.63, "tensile_surface_stress_averaged_over_directions_N_per_m": -0.1, "outer_atoms_move_out_from_slab_middle_A": {"S": 0.18}}, "ground_state": {"method": "r²SCAN+rVV10", "program": "dft", "energy_above_hull_meV_per_atom": 50, "magnetic_order": "ferromagnetic", "kind_of_order_is_decided_in_this_method": false}, "notes_on_the_results": {"notes": ["Relaxed in a learned potential, the crystal would itself distort in this face's cell. That may have lowered the surface energy by up to 0.07 J/m², so it isn't given as a value. The slab's free planes may have distorted too, so its other values are less sure.", "Relaxing forms new P–S bonds of 2.10 Å in place of severed ones.", "It moves Na atoms by up to 1.9 Å, so the values are of a face that has rearranged, and may no longer end as it was cut.", "The remaining notes are on the crystal's structure and ground state.", "The crystal's relaxation moved far from the starting structure.", "The crystal lies 50 meV per atom above another structure of this formula, a measured one (COD 1526108) in space group P-1 too but with its atoms arranged differently.", "The magnetic order is undecided, since the lowest states are too close to rank with confidence. DFT often gives a metal weak moments that the real one lacks, so this one's may not be real.", "Spin–orbit coupling takes the ground state's density of states at the Fermi level from 0.52 to 0.89 per eV per atom. So large a change may come from a sharp peak, and is then unreliable."]}, "run_times": {"this_property": ["The learned potential PET-OMat, first guess at the structure, which DFT may not use (20 atoms): 16 s on 4 vCPUs (AMD EPYC).", "The learned potential PET-OMat, screening and relaxations of candidate slabs, 4 runs (at most 96 atoms): from 2.2 min (1 face) to 14 min (15 faces) on 16 vCPUs (AMD EPYC), summing to 23 min.", "r²SCAN+rVV10 relaxation in a fixed cell, 4 runs (40 atoms, spin-polarised, cell with vacuum): from 1.9 min (20 k-points, 7 steps) to 8.0 min (30 k-points, 10 steps) on 16 vCPUs (AMD EPYC), summing to 17 min.", "r²SCAN+rVV10 single point, 7 runs (spin-polarised): from 98 s (20 atoms, 480 k-points) to 8.4 min (40 atoms, 72 k-points, cell with vacuum) on 16 vCPUs, summing to 28 min.", "Together these used 18 vCPU-hours.", "These runs were for 4 cuts of its faces together."]}}